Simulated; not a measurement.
{"formula": "K2LiF4", "space_group": "C2/m", "property": "relaxed structure and formation energy", "method": {"name": "r²SCAN", "program": "dft", "known_error": "On oxides and halides in our tests, it missed measured formation enthalpies by 0.07 eV per atom and volumes by 1% on average. Its competing phases and elements may have used any of our builds. Put on one zero, their energies agreed within 0.13 meV per atom in nine of ten, but about one magnetic run in fifty ended in another state."}, "notes": ["A learned potential took the relaxation's first steps, and DFT finished it. No distortion of lower symmetry was looked for, except any that an order of spins or orbitals brings, so the crystal may be unstable against one.", "The hull is built from a list of measured and predicted phases of these elements, in the same method. Most of those were relaxed by a learned potential and then loosely by DFT, which in a few left the potential's cell as it was.", "The states at the Fermi level are averaged over about 0.1 eV.", "A label such as F1 counts that element's sites, in the structure's order.", "The formation energy is relative to bcc K, bcc Li and F₂ molecules.", "r²SCAN can give a metal moments that are too large, or that the real one lacks, and can choose the wrong order."], "caution": "Some of these results are doubtful; see the notes after them.", "structure": {"cell": {"a": 5.659, "b": 5.299, "c": 7.12, "beta": 109.43}, "sites": [["K", "4i", 0.3674, 0, 0.7148], ["Li", "2a", 0, 0, 0], ["F", "4e", 0.25, 0.25, 0], ["F", "4i", 0.1541, 0, 0.3202]], "relaxed_in": "r²SCAN", "before_relaxation": {"source": "a calculated one from the Alexandria database", "space_group": "I4/mmm", "cell": {"a": 3.978, "c": 13.593}, "sites": [["K", "4e", 0, 0, 0.3586], ["Li", "2a", 0, 0, 0], ["F", "4c", 0, 0.5, 0], ["F", "4e", 0, 0, 0.1599]]}}, "values": {"formation_energy_eV_per_atom": -2.556, "energy_above_hull_meV_per_atom": 64, "cohesive_energy_eV_per_atom": 3.53, "band_gap_eV": 0.0, "states_at_fermi_level_per_eV_per_atom": 0.86, "unenhanced_sommerfeld_coefficient_mJ_per_K2_per_mol_of_atoms": 2.02, "density_g_per_cm3": 2.66, "volume_Å3_per_atom": 14.38, "magnetic_order": "ferromagnetic", "kind_of_order_is_decided_in_this_method": false, "net_moment_μB_per_formula_unit": 1.0, "dimensions_of_bonding": 3, "is_polar": false, "nearest_neighbours_Å": {"Li–F": 1.94, "K–F": 2.66}, "neighbours": {"K": "9 F at 2.66 to 2.88 Å", "Li": "6 F (4 at 1.94 and 2 at 2.15 Å) [LiF₆ octahedron, uneven bonds, angles 86 to 94°]", "F1": "2 Li at 1.94 Å (180° apart) and 4 K (2 at 2.69 and 2 at 2.76 Å)", "F2": "1 Li at 2.15 Å and 5 K (3 at 2.66, 1 at 2.80 and 1 at 2.88 Å)"}, "shortest_distances_of_other_pairs_Å": {"K–Li": 3.27, "K–K": 3.83, "Li–Li": 3.88}, "lowest_mixture_of_other_formulas": [{"formula": "KF2", "space_group": "I4/mmm", "share_of_atoms": 0.429, "formation_energy_eV_per_atom": -2.048, "structure_is_from": "our own calculations"}, {"formula": "KF", "space_group": "Fm-3m", "share_of_atoms": 0.286, "formation_energy_eV_per_atom": -2.929, "structure_is_from": "the Materials Project"}, {"formula": "LiF", "space_group": "Fm-3m", "share_of_atoms": 0.286, "formation_energy_eV_per_atom": -3.171, "structure_is_from": "the Materials Project"}], "energy_above_that_mixture_meV_per_atom": 64}, "notes_on_the_results": {"notes": ["The crystal's relaxation began in space group I4/mmm with 7 atoms in the primitive cell, and didn't keep that symmetry.", "Through its 6 F, Li shares corners with 4 Li (Li–F–Li 180°). That count leaves out K.", "No other structure of this formula was found to lie lower.", "The magnetic order is undecided, since the lowest states are too close to rank with confidence.", "The crystal's carriers and moments are those of holes in its anions' p bands. A functional without exact exchange spreads such holes too far, and so can a hybrid on the same symmetric structure. A real crystal would probably trap them, on single anions or in bonds between two, and not be a magnetic metal."]}, "run_times": {"relaxation_and_ground_state": ["The learned potential PET-MAD, first guess at the structure, which DFT may not use (7 atoms): 10 s on 4 vCPUs (AMD EPYC).", "r²SCAN single point, 14 runs: from 6 s (7 atoms, 288 k-points, light settings) to 31 s (7 atoms, 288 k-points, spin-polarised, light settings) on 4 vCPUs (Intel Xeon), summing to 4.5 min.", "r²SCAN single point, 7 runs (spin-polarised): from 4 s (14 atoms, 144 k-points, light settings) to 67 s (14 atoms, 512 k-points) on 16 vCPUs, summing to 2.7 min.", "r²SCAN relaxation, 2 runs (spin-polarised, 6 steps): 9 s (7 atoms, 400 k-points) and 11 s (14 atoms, 200 k-points) on 16 vCPUs.", "r²SCAN single point with band energies, 2 runs (7 atoms, 980 k-points, spin-polarised): 7 s (bands at 10 k-points) and 19 s (bands at 546 k-points) on 16 vCPUs.", "Together these used 75 vCPU-minutes."]}}